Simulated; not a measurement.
{"formula": "NH4I3", "space_group": "Pnma", "property": "orbital make-up of the electronic states", "method": {"name": "r²SCAN+rVV10, with Löwdin's projections of the states", "program": "our DFT code", "known_error": "In our tests on 61 crystals, our DFT code and VASP agreed within 0.05 eV on a centre and 1 point on a share nine times in ten, but another choice of orbitals often changes a share by 10 to 60% of itself, and typically moves a centre by 0.1 eV, or by 0.3 for an early metal's d and 0.7 for a metal's p."}, "notes": ["Our DFT code projects the states on free atoms' orbitals, made orthogonal by Löwdin's method, and our own script averages over energy, so counts and shares are approximate.", "A shell's centre is the mean energy of the middle 80% of its filled states, over all its element's atoms, and its marks are the means around their 10% and 90% points. Its count includes its share of the bonds, so a formally empty shell has one too.", "What a shell has below the lowest energy that is counted, as in the 2s bands of N, O and F, is left out, so its count can be short.", "Energies are from the valence-band top, and states are counted down to −12 eV. A shell may have gaps between its marks, so its centre is a mean and needn't be a level. Weight in a distant band can pull a mark far out, and the centre too.", "The shares of the highest filled and the lowest empty state are means over any states that are degenerate with them. Those within 0.3 eV can differ, since a flatter band nearby can outweigh that state.", "The rest of the states lies in shells that aren't named, such as most elements' outer s, or in no orbital, as between the atoms.", "These states are calculated without spin–orbit coupling, which would split I 5p.", "The remaining notes are on the crystal's structure and ground state.", "With spin–orbit coupling a gap in r²SCAN+rVV10 is usually too narrow, so it needn't be nearer the real one than the gap without."], "caution": "The crystal's structure or ground state is in some doubt; see the notes after the results.", "values": {"filled_shells": {"N 2p": {"electrons_per_atom": 4.2, "centre_eV": -8.78, "lower_mark_eV": -8.9, "upper_mark_eV": -8.5}, "H 1s": {"electrons_per_atom": 0.5, "centre_eV": -8.79, "lower_mark_eV": -9.2, "upper_mark_eV": -7.1}, "I 5p": {"electrons_per_atom": 5.2, "centre_eV": -1.44, "lower_mark_eV": -3.5, "upper_mark_eV": -0.3}}, "shares_within_0.3_eV_of_the_valence_band_top_percent": {"I 5p": 98, "the rest": 1}, "shares_within_0.3_eV_of_the_conduction_band_bottom_percent": {"I 5p": 94, "the rest": 5}, "shares_of_the_highest_filled_state_percent": {"I 5p": 99, "the rest": 1}, "shares_of_the_lowest_empty_state_percent": {"I 5p": 93, "H 1s": 1, "the rest": 6}}, "structure": {"cell": {"a": 10.712, "b": 6.556, "c": 9.499}, "sites": [["N", "4c", 0.1582, 0.25, 0.0189], ["H", "4c", 0.0693, 0.25, 0.0605], ["H", "4c", 0.2223, 0.25, 0.1], ["H", "8d", 0.1698, 0.1217, 0.9579], ["I", "4c", 0.1198, 0.25, 0.5473], ["I", "4c", 0.342, 0.25, 0.3376], ["I", "4c", 0.4172, 0.25, 0.7618]], "relaxed_in": "r²SCAN+rVV10", "starting_structure": "a calculated one from the Materials Project"}, "ground_state": {"method": "r²SCAN+rVV10", "program": "our DFT code", "energy_above_hull_meV_per_atom": 0, "magnetic_order": "none"}, "notes_on_the_results": {"notes": ["The remaining notes are on the crystal's structure and ground state.", "In our tests on crystals of molecules, so narrow a gap in r²SCAN+rVV10 was typically 25 to 40% narrower than HSE06's, which may itself be too narrow."]}, "run_times": {"this_property": ["Our DFT code, r²SCAN+rVV10 single point with density of states (32 atoms, 36 k-points, 324-point k-mesh for the density of states): 54 s on 16 vCPUs (AMD EPYC)."]}}